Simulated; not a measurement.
{"formula": "HgCdSe2", "space_group": "P3m1", "property": "Seebeck coefficient against doping and temperature", "of": {"carriers": "electrons"}, "method": {"name": "Boltzmann equation at a constant relaxation time, on HSE06's bands with spin–orbit coupling, as our own script fitted them to its levels and r²SCAN's", "program": "The DFT code and BoltzTraP2 26.3.1", "known_error": "In our tests on five undoped semimetals at 300 K, it had the wrong sign in two, and missed the measured coefficients by 8 to 79 μV/K, while it gave another, Fe₂VAl, a false gap of about 1 eV. In later tests with the DFT code on ScAs and WSi₂, whose bands overlap by over 1 eV, it had the right signs, and missed their small coefficients by up to 7 μV/K. In our tests on 16 doped crystals with gaps under 1 eV in r²SCAN, it missed 66 measured coefficients by 20 μV/K in the median, and nine in ten by under 70."}, "notes": ["BoltzTraP2 interpolated the bands from 133 k-points that symmetry leaves distinct, and misses further points near the edges by about 2 meV.", "The undoped values hang on the gap, and the coefficient above all on the assumption that electrons and holes have the same relaxation time. At 300 and 600 K they hold only for a perfect crystal, since a real one's defects can outnumber so few carriers. At 300 K the coefficient can be tens of μV/K off, since the sums count no state over 18 kT from the Fermi level.", "Each mass is that of one parabolic band with as many electrons and the same conductivity or Seebeck coefficient. Those are of the electrons alone, and count the undoped crystal's own among them.", "The values without an axis are for grains of all orientations side by side.", "While one sign of carrier conducts, the coefficient depends on how the relaxation time changes with energy, and not on its length. The second set of values has scattering in proportion to the density of states, which in doped crystals missed measurements by more, nearly always falling short, and sometimes had the wrong sign.", "The highest power factor is sought among the dopings of 10¹⁷ to 10²¹ per cm³ that give the coefficient the carriers' own sign, and leave the Fermi level within 0.5 eV of the gap.", "Doping only moves the Fermi level in the static crystal's bands, which is crude at 10²¹ per cm³. Phonon drag and polarons are left out, and whether the crystal can be so doped or so heated isn't calculated."], "caution": "Some of these results are doubtful; see the notes after them.", "structure": {"cell": {"a": 4.332, "c": 7.069}, "sites": [["Hg", "1a", 0, 0, 0], ["Cd", "1b", "1/3", "2/3", 0.4972], ["Se", "1a", 0, 0, 0.3769], ["Se", "1b", "1/3", "2/3", 0.8725]], "relaxed_in": "r²SCAN+rVV10", "starting_structure": "a calculated one from the Open Quantum Materials Database"}, "values": {"net_doping_per_cm3": [1e+18, 1e+19, 1e+20, 1e+21], "seebeck_coefficient_microvolt_per_K": {"300 K": [-138, -44, null, null], "600 K": [-224, -87, null, null], "900 K": [-237, -127, null, null]}, "seebeck_coefficient_with_scattering_by_density_of_states_microvolt_per_K": {"300 K": [-87, -11, null, null], "600 K": [-158, -31, null, null], "900 K": [-184, -56, null, null]}, "seebeck_coefficient_by_axis_microvolt_per_K": {"a": {"300 K": [-138, -44, null, null], "600 K": [-223, -87, null, null], "900 K": [-234, -126, null, null]}, "c": {"300 K": [-139, -45, null, null], "600 K": [-226, -89, null, null], "900 K": [-244, -129, null, null]}}, "conductivity_over_relaxation_time_1e18_per_ohm_m_s": {"300 K": [0.44, 3.1, null, null], "600 K": [0.39, 2.9, null, null], "900 K": [0.47, 2.7, null, null]}, "conductivity_over_relaxation_time_by_axis_1e18_per_ohm_m_s": {"a": {"300 K": [0.46, 3.1, null, null], "600 K": [0.4, 3.0, null, null], "900 K": [0.48, 2.8, null, null]}, "c": {"300 K": [0.41, 2.9, null, null], "600 K": [0.36, 2.8, null, null], "900 K": [0.44, 2.6, null, null]}}, "undoped_seebeck_coefficient_microvolt_per_K": {"300 K": -681, "600 K": -341, "900 K": -230}, "undoped_seebeck_coefficient_with_scattering_by_density_of_states_microvolt_per_K": {"300 K": -765, "600 K": -363, "900 K": -233}, "undoped_seebeck_coefficient_by_axis_microvolt_per_K": {"a": {"300 K": -661, "600 K": -332, "900 K": -222}, "c": {"300 K": -725, "600 K": -360, "900 K": -246}}, "undoped_conductivity_over_relaxation_time_1e18_per_ohm_m_s": {"300 K": 0.00012, "600 K": 0.034, "900 K": 0.27}, "undoped_conductivity_over_relaxation_time_by_axis_1e18_per_ohm_m_s": {"a": {"300 K": 0.00013, "600 K": 0.036, "900 K": 0.28}, "c": {"300 K": 0.00011, "600 K": 0.032, "900 K": 0.25}}, "undoped_carriers_of_each_sign_per_cm3": {"300 K": 240000000000000.0, "600 K": 7.8e+16, "900 K": 7.4e+17}, "fermi_level_above_the_conduction_band_bottom_eV": {"300 K": [0.05, 0.24, null, null], "600 K": [0.01, 0.23, null, null], "900 K": [-0.02, 0.2, null, null]}, "conductivity_mass_in_electron_masses": {"300 K": [0.064, 0.092, null, null], "600 K": [0.073, 0.096, null, null], "900 K": [0.085, 0.1, null, null]}, "seebeck_mass_in_electron_masses": {"300 K": [0.055, 0.069, null, null], "600 K": [0.059, 0.071, null, null], "900 K": [0.066, 0.075, null, null]}, "highest_power_factor_over_relaxation_time_1e10_W_per_m_K2_s": {"300 K": 0.85, "600 K": 2.4, "900 K": 4.4}, "doping_at_that_power_factor_per_cm3": {"300 K": 1e+18, "600 K": 4e+18, "900 K": 1e+19}, "seebeck_coefficient_at_that_power_factor_microvolt_per_K": {"300 K": -134, "600 K": -130, "900 K": -119}, "gap_of_these_bands_eV": 0.47}, "ground_state": {"method": "r²SCAN+rVV10", "program": "dft", "energy_above_hull_meV_per_atom": 18, "magnetic_order": "none"}, "notes_on_the_results": {"notes": ["The bands are r²SCAN's, corrected by a fit to HSE06's own levels at 42 k-points. Near the edges the fit misses a point that is left out of it by about 7 meV, on average.", "The bands have a gap of 0.47 eV, against a gap of 0.05 eV in r²SCAN with spin–orbit coupling.", "Within 0.3 eV of their bottom, the conduction bands have minima at Γ (one valley). Near the valence band's top the fit misses one of HSE06's own levels by 39 meV.", "The undoped crystal's own electrons and holes change the coefficient by 10 μV/K or more up to 10¹⁸ per cm³ at 900 K, and the second set's often at heavier doping and lower temperature too. Those values hang on the gap, and on giving electrons and holes the same relaxation time.", "A null Seebeck coefficient at one doping is where the Fermi level would lie over 0.5 eV beyond the gap, which wasn't calculated.", "The remaining notes are on the crystal's structure and ground state.", "In r²SCAN+rVV10, a gap as narrow as this crystal's is often half the real one, or less."]}, "run_times": {"this_property": ["r²SCAN single point, 2 runs (4 atoms): 6 s (108 k-points) and 11 s (450 k-points) on 4 vCPUs (AMD EPYC).", "r²SCAN single point with band energies, 2 runs (4 atoms, 240 k-points): 7 s (bands at 3 k-points) and 17 s (bands at 141 k-points) on 4 vCPUs (AMD EPYC).", "r²SCAN+SOC single point with band energies, 2 runs (4 atoms, 196 k-points): 10 s (bands at 54 k-points) and 14 s (bands at 56 k-points) on 16 vCPUs (AMD EPYC).", "r²SCAN+SOC single point with band energies, 5 runs (4 atoms, 196 k-points): from 12 s (bands at 3 k-points) to 18 s (bands at 26 k-points) on 4 vCPUs (AMD EPYC), summing to 80 s.", "Gaussian-process model of a hybrid's correction to the bands, 3 runs: 1 s each on 4 vCPUs (Intel Xeon), summing to 3 s.", "HSE06+SOC single point with band energies, 2 runs (4 atoms, 75 k-points, light settings): 96 s (bands at 12 k-points) and 1.8 min (bands at 18 k-points) on 16 vCPUs (AMD EPYC).", "BoltzTraP2, band interpolation and Boltzmann transport (4 atoms, 10 bands, 133 irreducible k-points): 14 s on 4 vCPUs (Intel Xeon).", "BoltzTraP2, band interpolation and search for valleys (4 atoms, 10 bands, 133 irreducible k-points): 15 s on 4 vCPUs (Intel Xeon).", "Together these used 71 vCPU-minutes."]}}